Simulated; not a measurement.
{"formula": "ScAl3", "space_group": "Pm-3m", "property": "relaxed structure and ground state", "method": {"name": "PBEsol", "program": "VASP 6.6.1", "in_general": "The crystal is relaxed with density functional theory in VASP, a plane-wave PAW code, using PBEsol, a GGA functional, with spin. DFT starts from a learned potential's guess (PET-MAD or PET-OMat) where that lies near the starting structure, and from the starting structure too where the guess goes far. A few collinear magnetic orders are tried wherever a moment survives, and the relaxation keeps the starting symmetry unless such an order lowers it. All this is at 0 K, for perfectly ordered crystals, without zero-point energy, spin–orbit coupling, a Hubbard U or long-range dispersion forces. VASP gives the energies, forces and stresses, and our own optimiser moves the atoms and the cell, with the stress corrected for the finite cutoff."}, "structure": {"cell": {"a": 4.073}, "sites": [["Sc", "1a", 0, 0, 0], ["Al", "3c", 0, 0.5, 0.5]], "relaxed_in": "PBEsol", "starting_structure": "a calculated one from the Materials Project", "before_relaxation": {"space_group": "Pm-3m", "cell": {"a": 4.088}, "sites": [["Sc", "1a", 0, 0, 0], ["Al", "3c", 0, 0.5, 0.5]]}}, "values": {"volume_Å3_per_atom": 16.89, "density_g_per_cm3": 3.09, "formation_energy_eV_per_atom": -0.474, "band_gap_eV": 0.0, "magnetic_order": "none"}, "notes_on_the_results": {"notes": ["Relaxed ScAl₃: space group Pm-3m, 4 atoms in the primitive cell, 16.89 Å³ per atom, 3.09 g/cm³", "Neighbours: Sc has 12 Al at 2.88 Å [cuboctahedron]. Al has 4 Sc at 2.88 Å and 8 Al at 2.88 Å [cuboctahedron].", "Formation energy: −0.474 eV per atom, from hcp Sc (space group P6_3/mmc) and fcc Al (space group Fm-3m).", "Magnetism: no moments survive from a start with parallel spins.", "Band gap (PBEsol): none, so it is a metal. The density of states at the Fermi level, averaged over about 0.1 eV, is 0.34 per eV per atom."]}, "run_times": {"this_calculation": ["VASP, PBEsol single point (4 atoms, 5×5×5 k-mesh, spin-polarised, light settings): 15 s on 16 vCPUs (Intel Xeon).", "The learned potential PET-OMat, finite-difference Hessian to precondition DFT's relaxation, 2 runs (4 atoms): 11 s each on 4 vCPUs (AMD EPYC).", "VASP, PBEsol relaxation, 2 runs (4 atoms, 3 steps): 22 s (250 k-points) and 48 s (1,458 k-points) on 16 vCPUs.", "VASP, PBEsol single point with band energies (4 atoms, 686 k-points, bands at 78 k-points): 13 s on 16 vCPUs (Intel Xeon).", "Together these used 28 vCPU-minutes."]}}